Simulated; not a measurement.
{"formula": "TaW2", "space_group": "I4/mmm", "property": "optical response and colour of a metal", "method": {"name": "r²SCAN", "program": "dft", "known_error": "In our tests on 21 metals, its reflectance near 633 nm missed the measured one by 4 percentage points in the median, but by 19 to 28 in copper, TiN and AuAl₂, and in an earlier test by 38 in VN."}, "notes": ["The spectrum is that of independent particles, without local fields or spin–orbit coupling. The free electrons' damping isn't calculated, but taken as 0.1 eV. The transitions between bands are smeared by 0.1 eV, and their lifetimes, which would smooth peaks and dips, are left out.", "A reflectance is a flat surface's at normal incidence, and the colour is that of its mirror reflection in daylight. They and ε are means over polarisations. The film is free-standing and has that mean ε, and the sunlight is AM1.5G. The sphere is far smaller than the wavelength, and a value for a range is a mean over photon energy.", "The lowest plasmon is taken as the first energy at which ε₁ rises through zero with an ε₂ under 2, or under 5 if that zero is sharp."], "values": {"unscreened_plasma_energy_of_free_electrons_eV": 6.6, "least_unscreened_plasma_energy_over_polarisations_eV": 6.13, "polarisation_of_plasmon_and_onset": "across c", "lowest_plasmon_eV": null, "interband_onset_eV": null, "reflectance_percent": {"450 nm": 52, "550 nm": 53, "633 nm": 57, "650 nm": 58}, "permittivity_at_633_nm": {"ε1": -1.3, "ε2": 23}, "interband_ε2": {"0.5 eV": 30, "0.75 eV": 41, "1 eV": 39, "1.25 eV": 32, "1.5 eV": 28, "2 eV": 22, "3 eV": 20, "5 eV": 18}, "plasmonic_quality_−ε1/ε2_at_633_nm": 0.06, "colour_CIELAB": {"L*": 78, "a*": 2, "b*": 2, "C*": 3}, "sunlight_absorbed_by_an_opaque_piece_percent": 38, "daylight_through_a_10_nm_film_percent": 21, "width_of_hyperbolic_range_eV": 0.0, "absorption_of_a_small_sphere_in_water_um2_per_um3": {"400 to 700 nm": 12, "700 to 1350 nm": 4.4}, "mean_interband_ε2_from_800_to_2500_nm": 35}, "structure": {"cell": {"a": 3.199, "c": 9.661}, "sites": [["Ta", "2a", 0, 0, 0], ["W", "4e", 0, 0, 0.3293]], "relaxed_in": "r²SCAN", "starting_structure": "a calculated one from the Open Quantum Materials Database"}, "ground_state": {"method": "r²SCAN", "program": "dft", "energy_above_hull_meV_per_atom": 0, "magnetic_order": "none"}, "notes_on_the_results": {"notes": ["The free electrons' plasma energy is 6.60 eV (6.8 across c and 6.1 along c). The plasmon is given for light polarised across c, where the crystal conducts best. That polarisation's ε₁ first rises through zero at 2.09 eV, but with an ε₂ of 20 that is too damped to count as a plasmon. That polarisation has no plasmon up to 24 eV.", "Up to 8 eV, the mean ε₂ of the transitions between bands has local peaks of 43 at 0.9 eV and 24 at 5.4 eV. For light polarised across c, the ε₂ of the transitions between bands is already over 1 at 0.3 eV, the lowest energy that is looked at, so no onset is given.", "The absorption of a small sphere of it in water has no strong, clear peak between 0.5 and 5 eV, but rises to 25 μm² per μm³ by 5 eV. The sphere's plasmon needs ε₁ near −3.5 and a small ε₂."]}, "run_times": {"this_property": ["r²SCAN single point with independent-particle optics (3 atoms, 1,200 k-points, 31 empty bands): 5.2 min on 4 vCPUs (AMD EPYC)."]}}